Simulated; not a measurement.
{"formula": "Ta5Co8", "space_group": "R-3m", "property": "magnetocrystalline anisotropy and orbital moments", "method": {"name": "r²SCAN with spin–orbit coupling, in the projected form, by second variation, summed by tetrahedra", "program": "dft", "known_error": "On 20 ferromagnetic metals in our tests, given their measured structures and orders, it had the measured easy direction for 16 and the anisotropy constant within a factor of two for 10, but another order can reverse its sign. r²SCAN has no unique form for spins that can tilt. On 60 random magnets with small cells, in the DFT code but with smearing, older PAW data and coarser k-meshes, the spin–orbit part in its multicollinear form, which we trust less, differed from the projected form's by a median of 21%, and had the other sign for 6. In the projected form, second variation came within 10% of self-consistent runs for 56 of the 58 of those that had both."}, "notes": ["With so heavy an element, second variation can be a third off a self-consistent result.", "The anisotropy is for 0 K, and includes the dipolar energy. We haven't tested the orbital moments against measurements.", "The remaining notes are on the crystal's structure and ground state.", "r²SCAN puts the magnetic metals Cr, Fe and Co too low in energy beside many of their compounds, so one that has been made can seem unstable, most of all where that element is among its competing phases.", "r²SCAN can give a metal moments that are too large, or that the real one lacks, and can choose the wrong order."], "structure": {"cell": {"a": 4.827, "c": 25.616}, "sites": [["Ta", "3a", 0, 0, 0], ["Ta", "6c", 0, 0, 0.1642], ["Ta", "6c", 0, 0, 0.4459], ["Co", "6c", 0, 0, 0.3452], ["Co", "18h", 0.1591, 0.8409, 0.7434]], "relaxed_in": "r²SCAN", "starting_structure": "a calculated one from the Open Quantum Materials Database"}, "values": {"anisotropy_constant_MJ_per_m3": 0.61, "anisotropy_energy_meV_per_magnetic_atom": 0.33, "easy_axis": "c", "direction_is_clear_of_the_k_point_error": true, "orbital_moments_μB": {"spins along c": {"Ta2": -0.007, "Ta3": 0.003, "Co1": 0.094, "Co2": 0.004}, "spins along a": {"Ta2": -0.003, "Ta3": -0.001, "Co1": 0.076, "Co2": 0.006}}}, "ground_state": {"method": "r²SCAN", "program": "dft", "energy_above_hull_meV_per_atom": 104, "magnetic_order": "antiferromagnetic"}, "notes_on_the_results": {"notes": ["In the calculated order, spins are opposed in all of the Co1–Co1 pairs at 2.85 Å. An element's sites are numbered as they come in the structure. The real crystal's pattern can be another.", "Spin–orbit coupling is added to the collinear state by second variation. In r²SCAN the spin moments within atomic spheres are Ta3 ±0.04, Co1 ±1.77, Co2 ±0.10 μB.", "The easy axis is c. Spins at right angles to it, along a, cost 0.327 meV per magnetic atom more, so K = 0.61 MJ/m³, to within about 0.03 from the k-points and how they are summed.", "In meV per magnetic atom, the energy along a less that along c is made of +0.326 from spin–orbit coupling in second variation with smearing, −0.004 from removing the smearing and +0.006 from the dipolar fields between the atoms (without a sample's shape). Half the change in each element's spin–orbit energy is Ta +0.199, Co +0.146. That splits what two elements cause together equally between them, and would add up to the first part if second order were exact.", "Orbital moments are means over a site's atoms, projected on orthogonalised (Löwdin) atomic orbitals, in second variation, and positive where parallel to the atom's spin.", "The dipolar part is summed over the spin density of the run without spin–orbit coupling. It leaves out each atom's field on itself, taking an atom to be all the points that lie nearest to it. With touching spheres as the atoms, it would be +0.005 meV per magnetic atom, in place of +0.006.", "In its projected form, r²SCAN sees the spin density only along the direction that is being tested, so a tilt of the spins away from that direction has no exchange field.", "The finest k-mesh has 6,912 points. The directions' energies are summed on it by tetrahedra, which have no smearing but converge more slowly with the k-mesh. The density, the spin and orbital moments and the elements' shares have a Gaussian smearing of 0.1 eV. The PAW data and the cutoff, of 561 eV, are the defaults of the DFT code."]}, "run_times": {"this_property": ["r²SCAN single point (13 atoms, 256 k-points, spin-polarised): 2.1 min on 8 vCPUs (Intel Xeon).", "NumPy and SciPy, dipolar sum over the spin density: 12 s on 8 vCPUs (Intel Xeon).", "r²SCAN single point with force-theorem magnetic anisotropy, continued from the converged state, 2 runs (13 atoms, 256 k-points, spin-polarised): 19 min (2,048-point k-mesh for the non-self-consistent bands) and 39 min (6,912-point k-mesh for the non-self-consistent bands) on 8 vCPUs (Intel Xeon).", "Together these used 8.0 vCPU-hours."]}}